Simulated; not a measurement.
{"property": "core-level binding energies and their shifts (XPS)", "surface": "bare AlN(10-10)", "species": "Sn(NMe2)4 (tetrakis(dimethylamido)tin), after a reaction on the surface. It is split into C4H12N2Sn (bonded to the surface's Al and N), C2H6N (bonded to the surface's Al and N) and C2H6N (bonded to the surface's Al). Within the adsorbate 2 Sn–N and 1 C–H bonds opened and 1 N–H bond formed.", "structure_from": "r²SCAN+rVV10 in our DFT code relaxed it, after a search with a learned potential. That search was for the whole adsorbate and met this product on the way, so other products may lie lower, and the barrier to it wasn't calculated. In that functional it lies at -6.43 eV from the clean slab and the free adsorbate.", "series": ["Core levels of the products of the adsorption of the compounds M(NMe2)4 on bare AlN(10-10), changing the central atom M", "Core levels of the products of the adsorption of Sn(NMe2)4 on the bare nonpolar faces of hexagonal semiconductors, changing the compound"], "slab": "The slab was cut from the bulk crystal, with 4 bilayers and a bare, relaxed back. The lowest 2 are held. Its pattern was then repeated in a wider cell. Here its cell has 88 Al, 92 N, Sn, 8 C and 24 H in all, on 1.70 nm², which makes 0.59 of the added species per nm².", "definition": "A binding energy is the energy that takes one electron out of that atom's core shell, with the other electrons relaxed and the nuclei held, as in the main line of an X-ray photoelectron spectrum (XPS). It counts from the clean face's vacuum level, with the substrate's own lines held where they are on the clean face, as spectra are aligned in practice. A measured spectrum counts from the sample's Fermi level, and so lies several eV lower, so it's the distances between the lines here, the substrate's included, that compare with one. A shift is this line less the other, so that a positive one is a higher binding energy. Its initial-state part is the change in the depth of the shell's Kohn–Sham level without a hole, and its final-state part is the rest, which is negative where the hole is better screened. Satellites, multiplets and vibrations are left out.", "method": "Plane-wave PAW DFT in VASP 6.6.1, in r²SCAN, HSE06 and PBEsol, all on that one structure, with a cutoff of 450 eV, real-space projectors, Gaussian smearing of 0.05 eV, the Γ point, and the Coulomb kernel cut off across the vacuum. The PAW files are Al_GW, N_GW, Sn_d, C and H. Each energy is the difference of two self-consistent total energies, with and without the hole (ΔSCF). The hole is spherical and has no spin, and the rest of the core is frozen. The runs have no spin. The electron leaves the slab. Our own classical correction turns the thin slab, with a hole in every cell, into a thick solid with one hole. It treats the hole as a charge in a layered dielectric (after Komsa and Pasquarello, Phys. Rev. Lett. 110, 095505, 2013), whose permittivity is the slab's own answer to a field in r²SCAN. With a hole the bands' fillings are held, with few or no empty bands, so VASP's warnings of too few bands and of their order are expected. The energy is minimised until a step gains under 3 meV, or for at most 16 steps (twice, if those still gain over 30), in PBEsol from the ground state's orbitals, and then in each other functional from the last one's. That aims at the state which grows out of the ground state, though where the hole pulls an empty level down, electrons can drift into it. Charges are Bader's, from critic2, and count the hole's own. They're only a rough guide to a shift, since a hole makes its atom's basin swell, and the border between two atoms of one element moves easily. So a species' gain of Bader electrons overstates what the hole draws from the slab, most of all where its atom is bonded to the surface. A bond here is a distance within about 0.4 Å of the sum of two covalent radii.", "scale": "The calculation gives only differences, so each functional is made to match one measured line of each element, which no shift depends on: Sn 3d5/2 at 484.9 eV from the Fermi level in white tin (as given by the X-Ray Data Booklet), with HSE06 made to match r²SCAN on SnMe4 gas instead; N 1s at 405.52 eV in NH3 gas (as given by Jana and Herbert, 2023); C 1s at 290.84 eV in CH4 gas (as given by Wang and Chong, 2025); Al 2p3/2 at 72.7 eV from the Fermi level in aluminium (as given by Preobrajenski et al., 2021), with HSE06 made to match r²SCAN on AlCl3 gas instead. ", "known_errors": "Our lab check was on OH, water and small molecules on oxides, half of them on TiO₂. r²SCAN missed 14 measured shifts between two lines of one element in one sample by 0.30 eV on average, or 11% of their mean size (HSE06 by 0.31 eV and PBEsol by 0.29 eV), and by 1.1 at most, and had the right sign in 14 of the 14 of 0.2 eV or more. It missed 4 distances between lines of unlike elements by 0.34 eV on average, or 0.16% (HSE06 by 0.26 eV and PBEsol by 0.53 eV), and by 0.5 at most. That met our own marks. It had no case like this one, with such a species on this sort of substrate, so these values' errors may be larger. The scale of Sn and Al is set in a metallic crystal, and carries over to other materials less well. On such scales r²SCAN's binding energies of gases were off from measurements by -0.1 to +0.1 eV for Sn, -1.2 to -0.3 eV for Ti, -1.1 to -0.3 eV for Cr, +0.3 to +0.4 eV for Fe and +0.2 to +0.9 eV for Co (at most 0.3%), and no other element was tested. A distance between such a line and another element's has that error too, and shifts between like compounds should be surer. On the molecules by which we chose the PAW files, r²SCAN's shifts differed on average from those of all-electron PySCF, whose whole core relaxes, by 0.03 eV for Sn (1%; 5 molecules; 0.17 eV in the final-state part alone), 0.04 eV for N (1%; 8 molecules; 0.02 eV in the final-state part alone), 0.05 eV for C (1%; 10 molecules; 0.03 eV in the final-state part alone) and 0.15 eV for Al (6%; 6 molecules; 0.09 eV in the final-state part alone). In tests on a few insulators and semiconductors, a line moved by 0.03 eV on average and 0.16 at most with the holes twice as far apart, at the same coverage (21 holes, in PBEsol); by 0.03 eV on average and 0.10 at most with a thicker slab (9 holes, in PBEsol); by 0.01 eV on average and 0.08 at most with a finer k-mesh (15 holes, in PBEsol); by 0.03 eV on average and 0.13 at most with a cutoff of 600 eV and exact projectors (9 holes, in r²SCAN). Between our thin slabs of one compound, the distance of the substrate's own lines from each other varies by up to about 0.4 eV (0.7 in SrTiO₃). No shift of a surface species from a free molecule was checked against measurements, and such a one also has the error of the face's vacuum level. The lines are for this coverage, and include the field of the species in the other cells. In three PBEsol tests outside metals, a quarter of the coverage moved a line by 0.14 to 0.37 eV, or 14 to 27% of the species' change to the vacuum level. A line also depends on its structure: bonds 0.02 Å shorter moved one molecule's Hf 4f by 0.22 eV.", "substrate": {"about": "Its own lines are of a hole on one atom near the clean slab's middle, which is only 4 Å under its outermost atoms, moved by their initial-state shifts to the mean of that element's atoms there.", "binding_energy_eV": {"Al 2p3/2": {"r²SCAN": 77.53, "HSE06": 77.4, "PBEsol": 77.48}, "N 1s": {"r²SCAN": 401.11, "HSE06": 401.12, "PBEsol": 401.35}}, "electronic_permittivity_in_the_slab's_middle_in_r²SCAN": 4.3, "change_of_the_vacuum_level_from_the_clean_face's_in_r²SCAN_eV": -0.45}, "lines": [{"line": "Sn 3d5/2", "atom": "Sn1", "which_is": "Sn in C4H12N2Sn, bonded to 2 N, and to N of the surface", "atoms_like_it_with_itself": 1, "bond_lengths_ang": {"N": [2.08, 2.48], "surface N": [2.28]}, "height_over_the_clean_face's_outermost_heavy_atom_ang": 2.3, "binding_energy_eV": {"r²SCAN": 490.17, "HSE06": 490.23, "PBEsol": 490.07}, "shifts": [{"from": "free Sn(NMe2)4's Sn bonded to 4 N", "eV": {"r²SCAN": -1.31, "HSE06": -1.35, "PBEsol": -1.26}, "initial-state_part_in_r²SCAN_eV": -0.14, "final-state_part_in_r²SCAN_eV": -1.17}], "in_r²SCAN": {"bader_charge_without_and_with_the_hole_e": [1.16, 1.46], "species'_gain_of_bader_electrons_with_the_hole": 0.29, "correction_for_the_hole's_images_already_included_eV": 2.31}}, {"line": "N 1s", "atom": "N2", "which_is": "N in C2H6N, bonded to H and 2 C, and to Al of the surface", "atoms_like_it_with_itself": 1, "bond_lengths_ang": {"H": [1.03], "C": [1.48, 1.5], "surface Al": [2.02]}, "height_over_the_clean_face's_outermost_heavy_atom_ang": 1.6, "binding_energy_eV": {"r²SCAN": 405.29, "HSE06": 405.36, "PBEsol": 405.36}, "shifts": [{"from": "the substrate's own line", "eV": {"r²SCAN": 4.18, "HSE06": 4.24, "PBEsol": 4.0}, "initial-state_part_in_r²SCAN_eV": 3.47, "final-state_part_in_r²SCAN_eV": 0.71}, {"from": "free Sn(NMe2)4's N bonded to 2 C and Sn", "eV": {"r²SCAN": 1.91, "HSE06": 1.92, "PBEsol": 1.81}, "initial-state_part_in_r²SCAN_eV": 2.63, "final-state_part_in_r²SCAN_eV": -0.72}], "in_r²SCAN": {"bader_charge_without_and_with_the_hole_e": [-1.29, -1.26], "species'_gain_of_bader_electrons_with_the_hole": 0.28, "correction_for_the_hole's_images_already_included_eV": 2.24}}, {"line": "C 1s", "atom": "C3", "which_is": "C in C2H6N, bonded to 2 H and N, and to N of the surface", "atoms_like_it_with_itself": 1, "bond_lengths_ang": {"H": [1.1, 1.1], "N": [1.5], "surface N": [1.48]}, "height_over_the_clean_face's_outermost_heavy_atom_ang": 1.4, "binding_energy_eV": {"r²SCAN": 291.7, "HSE06": 291.76, "PBEsol": 291.67}, "shifts": [{"from": "free Sn(NMe2)4's C bonded to 3 H and N", "eV": {"r²SCAN": 0.74, "HSE06": 0.78, "PBEsol": 0.72}, "initial-state_part_in_r²SCAN_eV": 2.36, "final-state_part_in_r²SCAN_eV": -1.62}], "in_r²SCAN": {"bader_charge_without_and_with_the_hole_e": [0.55, -0.48], "species'_gain_of_bader_electrons_with_the_hole": 0.67, "correction_for_the_hole's_images_already_included_eV": 2.21}}, {"line": "N 1s", "atom": "N4", "which_is": "N in C4H12N2Sn, bonded to 2 C and Sn, and to Al of the surface", "atoms_like_it_with_itself": 1, "bond_lengths_ang": {"C": [1.47, 1.47], "Sn": [2.48], "surface Al": [1.93]}, "height_over_the_clean_face's_outermost_heavy_atom_ang": 1.9, "binding_energy_eV": {"r²SCAN": 402.81, "HSE06": 402.81, "PBEsol": 402.99}, "shifts": [{"from": "the substrate's own line", "eV": {"r²SCAN": 1.7, "HSE06": 1.69, "PBEsol": 1.63}, "initial-state_part_in_r²SCAN_eV": 1.32, "final-state_part_in_r²SCAN_eV": 0.38}, {"from": "free Sn(NMe2)4's N bonded to 2 C and Sn", "eV": {"r²SCAN": -0.57, "HSE06": -0.63, "PBEsol": -0.56}, "initial-state_part_in_r²SCAN_eV": 0.48, "final-state_part_in_r²SCAN_eV": -1.05}], "in_r²SCAN": {"bader_charge_without_and_with_the_hole_e": [-1.39, -1.28], "species'_gain_of_bader_electrons_with_the_hole": 0.19, "correction_for_the_hole's_images_already_included_eV": 2.29}}, {"line": "N 1s", "atom": "N5", "which_is": "N in C2H6N, bonded to 2 C, and to Al of the surface", "atoms_like_it_with_itself": 1, "bond_lengths_ang": {"C": [1.45, 1.46], "surface Al": [1.87]}, "height_over_the_clean_face's_outermost_heavy_atom_ang": 1.9, "binding_energy_eV": {"r²SCAN": 402.65, "HSE06": 402.65, "PBEsol": 402.83}, "shifts": [{"from": "the substrate's own line", "eV": {"r²SCAN": 1.54, "HSE06": 1.53, "PBEsol": 1.47}, "initial-state_part_in_r²SCAN_eV": 1.09, "final-state_part_in_r²SCAN_eV": 0.45}, {"from": "free Sn(NMe2)4's N bonded to 2 C and Sn", "eV": {"r²SCAN": -0.73, "HSE06": -0.79, "PBEsol": -0.72}, "initial-state_part_in_r²SCAN_eV": 0.24, "final-state_part_in_r²SCAN_eV": -0.97}], "in_r²SCAN": {"bader_charge_without_and_with_the_hole_e": [-1.45, -1.3], "species'_gain_of_bader_electrons_with_the_hole": 0.17, "correction_for_the_hole's_images_already_included_eV": 2.27}}, {"line": "N 1s", "atom": "N6", "which_is": "N in C4H12N2Sn, bonded to 2 C and Sn", "atoms_like_it_with_itself": 1, "bond_lengths_ang": {"C": [1.44, 1.44], "Sn": [2.08]}, "height_over_the_clean_face's_outermost_heavy_atom_ang": 3.6, "binding_energy_eV": {"r²SCAN": 402.02, "HSE06": 402.01, "PBEsol": 402.24}, "shifts": [{"from": "the substrate's own line", "eV": {"r²SCAN": 0.91, "HSE06": 0.89, "PBEsol": 0.88}, "initial-state_part_in_r²SCAN_eV": 0.48, "final-state_part_in_r²SCAN_eV": 0.43}, {"from": "free Sn(NMe2)4's N bonded to 2 C and Sn", "eV": {"r²SCAN": -1.36, "HSE06": -1.43, "PBEsol": -1.31}, "initial-state_part_in_r²SCAN_eV": -0.37, "final-state_part_in_r²SCAN_eV": -0.99}], "in_r²SCAN": {"bader_charge_without_and_with_the_hole_e": [-1.29, -1.2], "species'_gain_of_bader_electrons_with_the_hole": 0.19, "correction_for_the_hole's_images_already_included_eV": 2.45}}, {"line": "C 1s", "atom": "C7", "which_is": "C in C4H12N2Sn, bonded to 3 H and N", "atoms_like_it_with_itself": 2, "bond_lengths_ang": {"H": [1.09, 1.11, 1.11], "N": [1.44]}, "height_over_the_clean_face's_outermost_heavy_atom_ang": 3.3, "binding_energy_eV": {"r²SCAN": 289.67, "HSE06": 289.67, "PBEsol": 289.69}, "shifts": [{"from": "free Sn(NMe2)4's C bonded to 3 H and N", "eV": {"r²SCAN": -1.3, "HSE06": -1.31, "PBEsol": -1.25}, "initial-state_part_in_r²SCAN_eV": -0.18, "final-state_part_in_r²SCAN_eV": -1.12}], "in_r²SCAN": {"bader_charge_without_and_with_the_hole_e": [0.39, -0.76], "species'_gain_of_bader_electrons_with_the_hole": 0.16, "range_of_the_like_atoms'_initial-state_shifts_from_this_one_eV": [0.0, 0.29], "correction_for_the_hole's_images_already_included_eV": 2.43}}, {"line": "C 1s", "atom": "C8", "which_is": "C in C4H12N2Sn, bonded to 3 H and N", "atoms_like_it_with_itself": 2, "bond_lengths_ang": {"H": [1.09, 1.1, 1.1], "N": [1.47]}, "height_over_the_clean_face's_outermost_heavy_atom_ang": 2.9, "binding_energy_eV": {"r²SCAN": 290.29, "HSE06": 290.28, "PBEsol": 290.28}, "shifts": [{"from": "free Sn(NMe2)4's C bonded to 3 H and N", "eV": {"r²SCAN": -0.67, "HSE06": -0.7, "PBEsol": -0.66}, "initial-state_part_in_r²SCAN_eV": 0.52, "final-state_part_in_r²SCAN_eV": -1.19}], "in_r²SCAN": {"bader_charge_without_and_with_the_hole_e": [0.34, -0.79], "species'_gain_of_bader_electrons_with_the_hole": 0.18, "range_of_the_like_atoms'_initial-state_shifts_from_this_one_eV": [0.0, 0.25], "correction_for_the_hole's_images_already_included_eV": 2.34}}, {"line": "C 1s", "atom": "C9", "which_is": "C in C2H6N, bonded to 3 H and N", "atoms_like_it_with_itself": 1, "bond_lengths_ang": {"H": [1.09, 1.1, 1.1], "N": [1.46]}, "height_over_the_clean_face's_outermost_heavy_atom_ang": 2.6, "binding_energy_eV": {"r²SCAN": 290.09, "HSE06": 290.07, "PBEsol": 290.07}, "shifts": [{"from": "free Sn(NMe2)4's C bonded to 3 H and N", "eV": {"r²SCAN": -0.88, "HSE06": -0.91, "PBEsol": -0.87}, "initial-state_part_in_r²SCAN_eV": 0.32, "final-state_part_in_r²SCAN_eV": -1.2}], "in_r²SCAN": {"bader_charge_without_and_with_the_hole_e": [0.39, -0.76], "species'_gain_of_bader_electrons_with_the_hole": 0.14, "correction_for_the_hole's_images_already_included_eV": 2.33}}, {"line": "C 1s", "atom": "C10", "which_is": "C in C2H6N, bonded to 3 H and N", "atoms_like_it_with_itself": 2, "bond_lengths_ang": {"H": [1.1, 1.1, 1.12], "N": [1.45]}, "height_over_the_clean_face's_outermost_heavy_atom_ang": 2.4, "binding_energy_eV": {"r²SCAN": 290.58, "HSE06": 290.59, "PBEsol": 290.51}, "shifts": [{"from": "free Sn(NMe2)4's C bonded to 3 H and N", "eV": {"r²SCAN": -0.39, "HSE06": -0.39, "PBEsol": -0.43}, "initial-state_part_in_r²SCAN_eV": 1.02, "final-state_part_in_r²SCAN_eV": -1.41}], "in_r²SCAN": {"bader_charge_without_and_with_the_hole_e": [0.36, -0.76], "species'_gain_of_bader_electrons_with_the_hole": 0.15, "range_of_the_like_atoms'_initial-state_shifts_from_this_one_eV": [0.0, 0.55], "correction_for_the_hole's_images_already_included_eV": 2.29}}, {"line": "Al 2p3/2", "atom": "Al11", "which_is": "surface Al bonded to 3 N, and to N of the species", "atoms_like_it_with_itself": 1, "bond_lengths_ang": {"N": [1.81, 1.9, 1.93], "species N": [1.93]}, "height_over_the_clean_face's_outermost_heavy_atom_ang": 0.1, "binding_energy_eV": {"r²SCAN": 77.26, "HSE06": 77.14, "PBEsol": 77.22}, "shifts": [{"from": "the substrate's own line", "eV": {"r²SCAN": -0.27, "HSE06": -0.26, "PBEsol": -0.26}, "initial-state_part_in_r²SCAN_eV": -0.35, "final-state_part_in_r²SCAN_eV": 0.08}], "in_r²SCAN": {"bader_charge_without_and_with_the_hole_e": [2.4, 2.68], "correction_for_the_hole's_images_already_included_eV": 2.12}}, {"line": "Al 2p3/2", "atom": "Al12", "which_is": "surface Al bonded to 3 N, and to N of the species", "atoms_like_it_with_itself": 2, "bond_lengths_ang": {"N": [1.87, 1.88, 1.89], "species N": [1.87]}, "height_over_the_clean_face's_outermost_heavy_atom_ang": 0.1, "binding_energy_eV": {"r²SCAN": 77.74, "HSE06": 77.63, "PBEsol": 77.66}, "shifts": [{"from": "the substrate's own line", "eV": {"r²SCAN": 0.21, "HSE06": 0.22, "PBEsol": 0.18}, "initial-state_part_in_r²SCAN_eV": 0.11, "final-state_part_in_r²SCAN_eV": 0.1}], "in_r²SCAN": {"bader_charge_without_and_with_the_hole_e": [2.4, 2.71], "correction_for_the_hole's_images_already_included_eV": 2.14}}, {"line": "N 1s", "atom": "N13", "which_is": "surface N bonded to 3 Al, and to Sn of the species", "atoms_like_it_with_itself": 1, "bond_lengths_ang": {"Al": [1.85, 1.87, 1.88], "species Sn": [2.28]}, "height_over_the_clean_face's_outermost_heavy_atom_ang": 0.1, "binding_energy_eV": {"r²SCAN": 400.76, "HSE06": 400.78, "PBEsol": 401.02}, "shifts": [{"from": "the substrate's own line", "eV": {"r²SCAN": -0.35, "HSE06": -0.34, "PBEsol": -0.33}, "initial-state_part_in_r²SCAN_eV": -0.14, "final-state_part_in_r²SCAN_eV": -0.21}], "in_r²SCAN": {"bader_charge_without_and_with_the_hole_e": [-2.22, -1.7], "correction_for_the_hole's_images_already_included_eV": 2.16}}, {"line": "N 1s", "atom": "N14", "which_is": "surface N bonded to 3 Al, and to C of the species", "atoms_like_it_with_itself": 1, "bond_lengths_ang": {"Al": [1.88, 1.97, 1.98], "species C": [1.48]}, "height_over_the_clean_face's_outermost_heavy_atom_ang": 0.1, "binding_energy_eV": {"r²SCAN": 403.01, "HSE06": 403.05, "PBEsol": 403.17}, "shifts": [{"from": "the substrate's own line", "eV": {"r²SCAN": 1.9, "HSE06": 1.93, "PBEsol": 1.81}, "initial-state_part_in_r²SCAN_eV": 1.68, "final-state_part_in_r²SCAN_eV": 0.22}], "in_r²SCAN": {"bader_charge_without_and_with_the_hole_e": [-1.93, -1.54], "correction_for_the_hole's_images_already_included_eV": 2.12}}], "agreement_of_the_functionals": {"shifts_whose_sign_they_agree_on": 18, "shifts_whose_sign_they_disagree_on": 0, "their_mean_span": "0.07 eV, or 6% of the shifts' mean size"}, "clean_face's_top_atoms'_binding_energies_in_r²SCAN_eV": ["N bonded to 3 Al, 0.0 Å deep: 400.17", "Al bonded to 3 N, 0.2 Å deep: 78.31", "Al bonded to 4 N, 0.8 Å deep: 77.14", "N bonded to 4 Al, 0.8 Å deep: 401.69"], "structure": {"about": "In Å, with z along the outward normal. The atoms with lines are numbered, and the rest of the species and the slab's nearest atoms follow.", "cell_ang": [[13.624, 0.0, 0.0], [-4.855, 12.462, 0.0], [0.0, 0.0, 25.0]], "atoms": ["Sn1 0.00 0.00 0.00", "N2 0.77 -3.31 -0.70", "C3 2.08 -2.60 -0.90", "N4 -2.17 -1.11 -0.48", "N5 1.87 1.73 -0.45", "N6 -0.95 1.40 1.21", "C7 -1.74 2.58 0.98", "C8 -2.32 -2.18 0.51", "C9 1.64 2.98 0.26", "C10 3.11 1.14 0.01", "Al11 -2.29 -1.80 -2.28", "Al12 1.46 1.63 -2.27", "N13 0.07 0.37 -2.25", "N14 2.21 -1.96 -2.23", "C -0.62 1.26 2.61", "H -1.22 3.50 1.30", "H -2.68 2.56 1.56", "H -2.00 2.69 -0.07", "H 0.00 0.38 2.78", "H -1.53 1.16 3.23", "H -0.07 2.14 3.00", "C 0.90 -4.28 0.41", "H 2.15 -1.86 -0.09", "H 0.14 -2.56 -0.35", "H 2.86 -3.35 -0.76", "H 1.22 -3.79 1.33", "H -0.07 -4.77 0.57", "H 1.63 -5.04 0.14", "H 2.46 3.70 0.09", "H 0.71 3.45 -0.09", "H 1.52 2.81 1.33", "H 4.00 1.72 -0.24", "H 3.24 0.12 -0.41", "H 3.09 0.96 1.10", "C -3.21 -0.12 -0.16", "H -2.01 -1.85 1.51", "H -1.73 -3.06 0.24", "H -3.36 -2.53 0.56", "H -3.13 0.22 0.88", "H -4.22 -0.53 -0.30", "H -3.05 0.82 -0.73", "N -3.56 -3.08 -2.37", "Al 0.64 -1.16 -3.13", "Al -1.42 1.07 -3.14", "N 0.86 3.17 -3.17", "Al 3.53 -0.66 -2.52", "N 2.94 0.90 -3.20", "N -2.79 -0.23 -3.22", "N -0.69 -2.46 -3.13", "Al 2.89 -3.52 -3.22", "Al -0.09 -4.06 -2.37", "Al -4.37 0.37 -2.52", "N -2.02 2.61 -2.36", "N 4.35 -4.16 -2.35", "N -5.68 -0.81 -2.38", "N 3.74 3.74 -2.36", "N 5.83 1.46 -2.35", "Al -0.74 3.81 -2.57", "Al -5.01 -2.33 -3.14", "Al -2.87 -4.57 -3.10", "Al 4.34 2.21 -3.13", "N 1.47 -4.74 -3.20", "Al 1.98 -6.39 -2.58", "Al 2.24 4.48 -3.10", "N 5.07 -1.35 -3.19"]}, "run_times": ["the ground state of a slab in VASP, in PBEsol and then r²SCAN and then HSE06, with its answer to a field (213 atoms): 2,437 s on 16 vCPUs (Intel Xeon).", "a core hole of a slab in VASP, in PBEsol and then r²SCAN and then HSE06, 14 runs (213 atoms): 1,043 to 2,025 s each on 16 vCPUs (AMD EPYC, Intel Xeon)."]}